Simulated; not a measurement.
{"formula": "FeTeSe", "space_group": "Pmn2_1", "property": "orbital make-up of the electronic states", "method": {"name": "r²SCAN, with Löwdin's projections of the states", "program": "our DFT code", "known_error": "In our tests on 61 crystals, our DFT code and VASP agreed within 0.05 eV on a centre and 1 point on a share nine times in ten, but another choice of orbitals often changes a share by 10 to 60% of itself, and typically moves a centre by 0.1 eV, or by 0.3 for an early metal's d and 0.7 for a metal's p."}, "notes": ["Our DFT code projects the states on free atoms' orbitals, made orthogonal by Löwdin's method, and our own script averages over energy, so counts and shares are approximate.", "A shell's centre is the mean energy of the middle 80% of its filled states, over all its element's atoms, and its marks are the means around their 10% and 90% points. Its count includes its share of the bonds, so a formally empty shell has one too.", "Energies are from the Fermi level, and states are counted down to −12 eV, or −17 for Te 5s, Te 5p and Se 4p. A shell may have gaps between its marks, so its centre is a mean and needn't be a level. Weight in a distant band can pull a mark far out, and the centre too.", "Densities of states are of both spins, and are converged to about 5%, except beside narrow peaks and in dips. Those at the Fermi level are averaged over about 0.1 eV, so beside a steep edge they take in its tail.", "The rest of the states lies in shells that aren't named, such as most elements' outer s, or in no orbital, as between the atoms. Most metals' empty p shells aren't projected on, so their neighbours' counts and shares take in part of that weight.", "These states are calculated without spin–orbit coupling, which would split Se 4p and Te 5p.", "The remaining notes are on the crystal's structure and ground state.", "Without a U, r²SCAN can turn an insulating sulfide or selenide with moments into a metal, as r²SCAN did GaV₄S₈ in our tests, though most such metals had no gap in HSE06 either.", "r²SCAN can give a metal moments that are too large, or that the real one lacks, and can choose the wrong order."], "structure": {"cell": {"a": 3.88, "b": 5.385, "c": 6.412}, "sites": [["Fe", "2a", 0, 0.231, 0], ["Te", "2a", 0, 0.443, 0.3723], ["Se", "2a", 0, 0.0537, 0.6267]], "relaxed_in": "r²SCAN", "starting_structure": "a calculated one from the Open Quantum Materials Database"}, "values": {"filled_shells": {"Fe 3d": {"electrons_per_atom": 6.5, "centre_eV": -3.14, "lower_mark_eV": -4.8, "upper_mark_eV": -0.6}, "Te 5s": {"electrons_per_atom": 1.9, "centre_eV": -11.73, "lower_mark_eV": -13.9, "upper_mark_eV": -8.1}, "Te 5p": {"electrons_per_atom": 4.3, "centre_eV": -3.55, "lower_mark_eV": -6.2, "upper_mark_eV": -0.9}, "Se 4p": {"electrons_per_atom": 4.6, "centre_eV": -3.81, "lower_mark_eV": -6.0, "upper_mark_eV": -1.4}}, "states_at_the_fermi_level_per_eV_per_atom": 0.31, "mean_states_per_eV_per_atom_in_ranges_from_the_fermi_level": {"−1.5 to 0 eV": 0.65, "−0.3 to 0 eV": 0.48, "0 to 0.3 eV": 0.22, "0 to 1.5 eV": 0.68}, "shares_at_the_fermi_level_percent": {"Fe 3d": 55, "Te 5p": 24, "Se 4p": 15, "Te 5s": 1, "the rest": 5}, "states_at_the_fermi_level_per_eV_per_atom_of_its_element": {"Fe 3d": 0.51, "Te 5s": 0.007, "Te 5p": 0.23, "Se 4p": 0.14}}, "ground_state": {"method": "r²SCAN", "program": "our DFT code", "energy_above_hull_meV_per_atom": 114, "magnetic_order": "antiferromagnetic"}, "notes_on_the_results": {"notes": ["Within 1.5 eV of the Fermi level the density of states, per eV and atom and averaged over about 0.1 eV, is highest (1.33) at +0.85 eV. It stays above half of that from +0.53 to +1.43 eV. Within 1.5 eV of the Fermi level it is lowest (0.22) at +0.15 eV."]}, "run_times": {"this_property": ["Our DFT code, r²SCAN single point with density of states (6 atoms, 378 k-points, 2,040-point k-mesh for the density of states, spin-polarised): 2.8 min on 16 vCPUs (Intel Xeon)."]}}